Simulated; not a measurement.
{"formula": "SrCa2GeO", "space_group": "P4/mmm", "property": "band gap", "method": {"name": "HSE06, without phonons or spin–orbit coupling, but for the values that name the coupling", "program": "dft", "known_error": "In our tests on 27 semiconductors to which it gave under 1 eV, HSE06 missed the measured gap by 0.2 eV on average."}, "notes": ["The change that spin–orbit coupling makes to the gap is from HSE06 made self-consistent with it.", "The gap with the coupling is the one to compare with measurement.", "In our tests on 16 gaps under 4 eV, HSE06 with the coupling was 0.2 eV narrower than measured on average, and it can be 1 eV narrower in an ionic crystal."], "caution": "Some of these results are doubtful; see the notes after them.", "values": {"band_gap_eV": 0.16, "gap_type": "direct", "valence_top_at": "Γ", "conduction_bottom_at": "Γ", "least_direct_gap_eV": 0.16, "band_gap_with_spin_orbit_eV": 0.08, "least_direct_gap_with_spin_orbit_eV": 0.08}, "structure": {"cell": {"a": 4.764, "c": 4.955}, "sites": [["Sr", "1a", 0, 0, 0], ["Ca", "2e", 0, 0.5, 0.5], ["Ge", "1c", 0.5, 0.5, 0], ["O", "1b", 0, 0, 0.5]], "relaxed_in": "r²SCAN", "starting_structure": "a calculated one from the Alexandria database"}, "ground_state": {"method": "r²SCAN", "program": "dft", "energy_above_hull_meV_per_atom": 63, "band_gap_eV": 0.0, "magnetic_order": "none"}, "notes_on_the_results": {"notes": ["In so narrow a gap the coupling may have inverted the bands, which this calculation doesn't check.", "The remaining notes are on the crystal's structure and ground state.", "The ground state's bands, in r²SCAN, touch or overlap only slightly, and that functional can close a real gap."]}, "run_times": {"this_property": ["HSE06 single point with band energies, 5 runs (5 atoms, 128 k-points): from 8 s (bands at 1 k-point) to 14 s (bands at 3 k-points) on 16 vCPUs (AMD EPYC), summing to 53 s.", "r²SCAN+SOC single point with band energies (5 atoms, 250 k-points, with a search for the band edges over many further k-points): 6 s on 16 vCPUs (AMD EPYC).", "HSE06+SOC single point with band energies, 5 runs (5 atoms, 128 k-points): from 73 s (bands at 2 k-points) to 1.9 min (bands at 3 k-points) on 16 vCPUs (AMD EPYC), summing to 6.9 min.", "Together these used 2.1 vCPU-hours."]}}